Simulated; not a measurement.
{"formula": "MgScMoO4", "space_group": "Imma", "property": "relaxed structure and formation energy", "method": {"name": "r²SCAN+U (U = 2.7 eV on Mo)", "program": "our DFT code", "known_error": "On oxides and halides with a U in our tests, it missed measured formation enthalpies by 0.03 eV per atom and volumes by 1% on average. Its competing phases and elements may have used any of our builds. Put on one zero, their energies agreed within 0.13 meV per atom in nine of ten, but about one magnetic run in fifty ended in another state."}, "notes": ["The hull is built from a list of measured and predicted phases of these elements, in the same method. Most of those were relaxed by a learned potential and then loosely by DFT, which in a few left the potential's cell as it was.", "The energies of the metals with a U, and of O₂, F₂ and Cl₂, each have a shift that is fitted to measured formation enthalpies.", "A label such as O1 counts that element's sites, in the structure's order.", "Our list of phases has no other structure of this formula, so none was compared.", "In r²SCAN+U, our DFT code puts Mo₂O₃, of which our lists have no measured sample, 0.2 eV per Mo below a mixture of Mo and MoO₂, with the metal at its fitted energy. VASP, whose U acts on other orbitals, puts it 0.1 eV above. So the energy of a reaction in which trivalent Mo changes its valence is unsure by a few tenths of an eV per Mo, which can bear on the energy above the hull.", "Its gap is called direct or indirect in the zone of the magnetic cell, which is twice as large as the crystal's primitive cell and folds its bands.", "The gap in r²SCAN+U may be too narrow, but a U on Mo or W can also open a gap in a crystal that is really a metal.", "r²SCAN+U can choose the wrong magnetic order, or give one to a crystal that really has none."], "caution": "Some of these results are doubtful; see the notes after them.", "structure": {"cell": {"a": 6.264, "b": 6.068, "c": 8.817}, "sites": [["Mg", "4e", 0, 0.25, 0.625], ["Sc", "4c", 0.25, 0.25, 0.25], ["Mo", "4a", 0, 0, 0], ["O", "8h", 0, 0.0165, 0.2424], ["O", "8i", 0.2418, 0.25, 0.0098]], "relaxed_in": "r²SCAN+U (U = 2.7 eV on Mo)", "before_relaxation": {"source": "a calculated one from the Alexandria database", "space_group": "Imma", "cell": {"a": 6.279, "b": 6.335, "c": 8.814}, "sites": [["Mg", "4e", 0, 0.25, 0.6272], ["Sc", "4c", 0.25, 0.25, 0.25], ["Mo", "4a", 0, 0, 0], ["O", "8h", 0, 0.0204, 0.2465], ["O", "8i", 0.2371, 0.25, 0.0073]]}}, "values": {"formation_energy_eV_per_atom": -2.956, "energy_above_hull_meV_per_atom": 13, "band_gap_eV": 3.35, "gap_is_direct": false, "least_direct_gap_eV": 3.42, "density_g_per_cm3": 4.54, "volume_Å3_per_atom": 11.97, "magnetic_order": "antiferromagnetic", "kind_of_order_is_decided_in_this_method": true, "net_moment_μB_per_formula_unit": 0.0, "dimensions_of_bonding": 3, "is_polar": false, "nearest_neighbours_Å": {"Mg–O": 2.0, "Sc–O": 2.11, "Mo–O": 2.14}, "neighbours": {"Mg": "4 O (2 at 2.00 and 2 at 2.01 Å) [MgO₄ tetrahedron]", "Sc": "6 O (4 at 2.11 and 2 at 2.12 Å) [ScO₆ octahedron, angles 84 to 96°]", "Mo": "6 O (2 at 2.14 and 4 at 2.15 Å) [MoO₆ octahedron, angles 86 to 94°]", "O1": "1 Mg at 2.00 Å, 2 Sc at 2.11 Å and 1 Mo at 2.14 Å", "O2": "1 Mg at 2.01 Å, 1 Sc at 2.12 Å and 2 Mo at 2.15 Å"}, "shortest_distances_of_other_pairs_Å": {"Mo–Mo": 3.03, "Sc–Mo": 3.1, "Sc–Sc": 3.13, "Mg–Sc": 3.59, "Mg–Mo": 3.64, "Mg–Mg": 3.75}, "lowest_mixture_of_other_formulas": [{"formula": "MgMo2O4", "space_group": "Fd-3m", "share_of_atoms": 0.5, "formation_energy_eV_per_atom": -2.25, "structure_is_from": "the Materials Project"}, {"formula": "Sc2O3", "space_group": "Ia-3", "share_of_atoms": 0.357, "formation_energy_eV_per_atom": -3.946, "structure_is_from": "the Materials Project"}, {"formula": "MgO", "space_group": "Fm-3m", "share_of_atoms": 0.143, "formation_energy_eV_per_atom": -3.047, "structure_is_from": "the Materials Project"}], "energy_above_that_mixture_meV_per_atom": 13}, "notes_on_the_results": {"notes": ["DFT reaches this structure both by itself and after a learned potential has taken the relaxation's first steps. No distortion of lower symmetry was looked for, except any that an order of spins or orbitals brings, so the crystal may be unstable against one.", "Through its 4 O, Mg shares corners with 6 Sc and 6 Mo. Through its 6 O, Sc shares edges with 2 Sc and 4 Mo, and corners with 6 Mg. Through its 6 O, Mo shares edges with 4 Sc and 2 Mo, and corners with 6 Mg.", "The formation energy is relative to hcp Mg, hcp Sc (ferromagnetic in r²SCAN, unlike the real metal; the moments lower that metal by about 40 meV per Sc atom), Mo's fitted energy and O₂'s fitted energy.", "Occupations of the d shells' natural orbitals, out of 1 for each spin, with U = 2.7 eV on Mo: Mo, majority 0.97 × 2, 0.96, 0.30 × 2 and minority 0.26 × 2, 0.13, 0.12, 0.11.", "A U works against bonds between atoms of Mo or W, and favours moments in their place. In our tests the U stretched the Mo–Mo pairs of four halides 0.6 to 0.7 Å beyond their measured lengths, which r²SCAN alone missed by 0.2 to 0.3. It stretched two other crystals' by 0.2, and left several as they were. In this crystal, atoms of Mo or W have moments, and their polyhedra share edges or faces. Not all such neighbours really bond. But if these do, their moments, their couplings and the gap may be false, and a form with shorter bonds may be more stable. An oxide may also seem much more stable than it is: of 36 with such moments, the U lowered the energy above the hull in 28, and by over 100 meV per atom in 11."]}, "run_times": {"relaxation_and_ground_state": ["The learned potential PET-MAD, first guess at the structure, which DFT may not use (14 atoms): 13 s on 4 vCPUs (AMD EPYC).", "Our DFT code, r²SCAN+U single point, 13 runs: from 6 s (14 atoms, 48 k-points, light settings) to 28 s (28 atoms, 24 k-points, spin-polarised, light settings) on 4 vCPUs (AMD EPYC), summing to 3.2 min.", "Our DFT code, r²SCAN+U single point, 5 runs (spin-polarised): from 10 s (14 atoms, 6×6×6 k-mesh) to 21 s (28 atoms, 120 k-points) on 16 vCPUs (AMD EPYC), summing to 81 s.", "Our DFT code, r²SCAN+U search for the lowest filling of the orbitals (14 atoms, 16 k-points, spin-polarised, light settings): 24 s on 4 vCPUs (AMD EPYC).", "Our DFT code, r²SCAN+U relaxation, 5 runs (spin-polarised): from 10 s (14 atoms, 4×4×4 k-mesh, 2 steps) to 41 s (28 atoms, 30 k-points, 7 steps) on 16 vCPUs (AMD EPYC), summing to 1.8 min.", "Our DFT code, r²SCAN+U single point with band energies, 3 runs (28 atoms, 120 k-points, spin-polarised): from 17 s (bands at 7 k-points) to 30 s (bands at 67 k-points) on 16 vCPUs (AMD EPYC), summing to 68 s.", "Together these used 83 vCPU-minutes."]}}